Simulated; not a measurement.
{"formula": "LuNiSb", "space_group": "F-43m", "property": "spin–orbit splittings at the band edges", "method": {"name": "r²SCAN with spin–orbit coupling", "program": "dft", "known_error": "In our tests on 11 semiconductors with no atom heavier than tellurium, r²SCAN's split-off energies were typically 5% under the measured ones (in Carrier and Wei, arXiv:cond-mat/0403409), while its gaps are usually too narrow, and its spin splittings have had only one test against measurement (Sakano et al., arXiv:1205.3005)."}, "notes": ["The bands, and so the gap, were made self-consistent with spin–orbit coupling, with no atom moved."], "caution": "The crystal's structure or ground state is in some doubt; see the notes after the results.", "structure": {"cell": {"a": 6.225}, "sites": [["Lu", "4a", 0, 0, 0], ["Ni", "4c", 0.25, 0.25, 0.25], ["Sb", "4b", 0.5, 0.5, 0.5]], "relaxed_in": "r²SCAN", "starting_structure": "a measured one from the Crystallography Open Database"}, "values": {"r²SCAN_gap_without_the_coupling_eV": 0.31, "r²SCAN_gap_with_the_coupling_eV": 0.29, "valence_top_at": "Γ", "conduction_bottom_at": "X", "valence_split_off_energy_eV": 0.056, "valence_spin_splitting_meV": 0, "conduction_spin_splitting_meV": 0, "conduction_spin_splitting_coefficient_α_eV_Å": 0.1}, "ground_state": {"method": "r²SCAN", "program": "dft", "energy_above_hull_meV_per_atom": 0, "magnetic_order": "none"}, "notes_on_the_results": {"notes": ["Without the coupling, the valence edge at Γ is a threefold level. With it, the edge there is fourfold, counting spins, and a twofold level lies 56 meV lower, which is the split-off energy.", "Without the coupling, the conduction edge isn't a threefold level that lies clear of the other bands, so it gets no split-off energy.", "Spins at the valence edge: the band's two branches lie within 1 meV of each other. At Γ the level is fourfold, or nearly, so no one linear coefficient describes it. In the directions that were tried, a step of 0.004 Å⁻¹ parts the two levels nearest the gap as an α of up to 0.08 eV Å would, which doesn't count.", "Spins at the conduction edge: the band's two branches lie within 1 meV of each other. Near X they part by 2αk, with a linear coefficient α of 0.10 eV Å across [1 0 0] and next to nothing along it. The spins turn the opposite way to k as k goes round the point, in Dresselhaus's pattern. Their component along any one axis makes up at most 50% of their squared length, with each direction of k weighted by its splitting squared. By the same measure, Rashba's pattern makes up 0%. The points that are equivalent to it, or nearly, have other axes, and over them all the share is 33%.", "The remaining notes are on the crystal's structure and ground state.", "Without spin–orbit coupling, a narrow gap in r²SCAN of a compound of Sb, Te, Hg or Tl can be too wide as well as too narrow."]}, "run_times": {"this_property": ["r²SCAN+SOC single point with band energies (3 atoms, 6×6×6 k-mesh, with a search for the band edges over many further k-points): 13 s on 4 vCPUs (Intel Xeon)."]}}